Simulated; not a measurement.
{"formula": "LaWN3", "space_group": "C2/c", "property": "refractive index and optical absorption", "method": {"name": "r²SCAN by independent particles, moved to HSE06's gap, without excitons, local fields, phonons or spin–orbit coupling", "program": "dft", "known_error": "In our tests on 54 crystals with direct gaps over 1.2 eV, it missed the refractive index measured below the gap by 3% on average, while Abbe numbers were about a quarter too high, and absorption near the edge was often only half the measured."}, "notes": ["If p, d or f levels of W form a band edge, spin–orbit coupling mixes them, which can brighten a weak or forbidden transition, though not one that parity forbids, and can shrink the spread between polarisations. r²SCAN misplaces the f levels of La, so the transitions from or to them are unreliable.", "The onsets share the error of HSE06's gap. In our tests on 150 semiconductors to which it gave 1 to 4 eV, HSE06 missed the measured gap by 0.3 eV on average, and was up to about 1 eV too narrow in ionic ones.", "Coordinates of k are in the reciprocal axes of the conventional cell.", "The remaining notes are on the crystal's structure and ground state.", "The gap in r²SCAN is typically 20 to 30% too narrow, by our tests."], "caution": "The crystal's structure or ground state is in some doubt; see the notes after the results.", "structure": {"cell": {"a": 10.86, "b": 10.145, "c": 6.332, "beta": 108.14}, "sites": [["La", "4e", 0, 0.0938, 0.25], ["La", "4e", 0, 0.69, 0.25], ["W", "8f", 0.2087, 0.4114, 0.2516], ["N", "8f", 0.1152, 0.1111, 0.6553], ["N", "8f", 0.1323, 0.2587, 0.1458], ["N", "8f", 0.1518, 0.4799, 0.4934]], "relaxed_in": "r²SCAN", "starting_structure": "a calculated one from the Alexandria database"}, "values": {"refractive_index_at_long_wavelengths": 2.55, "electronic_permittivity": 6.48, "refractive_index_at_589_nm": 2.7, "refractive_index_at_589_nm_by_polarisation": {"at 27° from a": 2.6, "along b": 2.66, "at 45° from c": 2.84}, "birefringence_at_long_wavelengths": 0.204, "birefringence_at_589_nm": 0.239, "abbe_number": 13, "onset_of_direct_absorption_at_1_per_μm_eV": 3.45, "onset_above_band_gap_eV": 0.03, "onset_of_direct_absorption_at_10_per_μm_eV": 3.58, "direct_absorption_at_589_nm_per_μm": 0, "efficiency_of_an_ideal_solar_cell_0.5_μm_thick_by_direct_absorption_percent": 1.4}, "ground_state": {"method": "r²SCAN", "program": "dft", "energy_above_hull_meV_per_atom": 34, "magnetic_order": "none"}, "notes_on_the_results": {"notes": ["Every transition is moved up by 0.69 eV, which makes the least direct gap 3.45 eV, as in HSE06. The band gap in HSE06 is 3.42 eV, and without phonons nothing is absorbed between the two.", "The transition across r²SCAN's least direct gap, at a point near k = (0.82, 0, −0.13), is weak: its Kane energy 2|p|²/m is 0.92 eV, as a mean over polarisations. The first transition at that point whose mean Kane energy is 1 eV or more lies 0.93 eV higher.", "Some polarisation reaches 1 per μm at 3.45 eV, and at 3.57 eV all of them do, a spread of 0.12 eV. The first polarisation lies at 8° from c and the last at 5° from a, 86° apart.", "Up to 10 eV, the mean ε₂, smoothed by 0.1 eV, has a peak of 8.9 at 4.8 eV.", "The remaining notes are on the crystal's structure and ground state.", "The crystal lies 34 meV per atom above another structure of this formula, one from the Materials Project in space group R3c."]}, "run_times": {"this_property": ["HSE06 single point with band energies (20 atoms, 36 k-points, bands at 6 k-points): 56 s on 16 vCPUs (Intel Xeon).", "r²SCAN single point with independent-particle optics (20 atoms, 48 k-points, 24-point k-mesh for the optics, 216 bands, k·p interpolation between the k-points): 7.6 min on 4 vCPUs (Intel Xeon).", "r²SCAN single point with independent-particle optics (20 atoms, 48 k-points, 1 k-point for the optics, 102 empty bands): 37 s on 4 vCPUs (Intel Xeon).", "Together these used 48 vCPU-minutes."]}}